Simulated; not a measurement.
{"formula": "BaLa2In2S7", "space_group": "Pbam", "property": "the gap and the moments in a hybrid functional", "method": {"name": "a hybrid functional, starting from the crystal as relaxed in r²SCAN", "program": "dft", "settings": {"hybrid": "r2SCANh"}, "run_in": "r²SCANh", "as_run": ["The DFT code calculated the crystal as relaxed in r²SCAN, with no atom moved, in r²SCANh, which has 10% exact exchange at every range, with the rest of exchange and correlation from r²SCAN."], "in_general": "Bands and any moments are made self-consistent in the hybrid from the ground state's magnetic order, with atoms held and without spin–orbit coupling. The less a crystal screens, the more exact exchange it needs. In our tests against 125 nonmagnetic solids' measured gaps, HSE06 was mostly nearer where PBE0 gave under 5 eV, which averaged 0.5 too wide. PBE0 was nearer above. Beyond 6.5 eV both fell short. The DFT code gives the levels and the moments, and our own scripts find the band edges among them."}, "notes": ["The DFT code calculated the crystal as relaxed in r²SCAN, with no atom moved, in r²SCANh, which has 10% exact exchange at every range, with the rest of exchange and correlation from r²SCAN."], "structure": {"cell": {"a": 11.678, "b": 12.505, "c": 4.09}, "sites": [["Ba", "2a", 0, 0, 0], ["La", "4g", 0.1195, 0.3551, 0], ["In", "4h", 0.2087, 0.6212, 0.5], ["S", "2d", 0, 0.5, 0.5], ["S", "4g", 0.1402, 0.7141, 0], ["S", "4h", 0.0861, 0.1944, 0.5], ["S", "4h", 0.2136, 0.9373, 0.5]], "relaxed_in": "r²SCAN", "starting_structure": "a calculated one from the Open Quantum Materials Database"}, "values": {"band_gap_by_r²SCANh_in_eV": 2.32}, "notes_on_the_results": {"notes": ["Band gap (r²SCANh): 2.32 eV, direct, at Γ. r²SCAN's own gap is 1.77 eV, and direct."]}, "run_times": {"this_calculation": ["r²SCANh single point with band energies (24 atoms, 24 k-points, bands at 4 k-points): 48 s on 32 vCPUs (Intel Xeon)."]}}